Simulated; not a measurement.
{"material": "amorphous Si₄O₅N₂", "defect": "F in place of N", "method": "These results are calculated by density functional theory, in the hybrid HSE06 unless a key names another functional. The film is modelled by 6 periodic cells, with no surface, which were chosen from 32 for a low energy, a wide gap and few dangling bonds. First learned NEP potentials quenched them from the melt at about 4 K/ps and a chosen density, with springs against gas molecules, and the learned PET-MAD-S 1.6 annealed those. r²SCAN then aged each by keeping whichever of over 100 local disturbances lowered it, and r²SCAN+rVV10 relaxed it to zero stress. Plain r²SCAN then relaxed its atoms once more. Each site is a random N atom of a cell. The film only relaxes about the defect, and isn't melted or annealed with it, so an impurity that was there during growth may be bonded otherwise. Our plane-wave PAW DFT code relaxed each charge at fixed volume and spin, first in r²SCAN (500 eV) from distorted starts and from the neighbouring charges' structures, and then in HSE06 (450 eV) from the best of those, at the k-point (¼, ¼, ¼), with Γ too for the band edges. Spin–orbit coupling and zero-point motion are left out. Charged cells have Kumagai and Oba's correction, and vertical levels that of Gake et al., both in our own code, with the film's dielectric constants from perturbation theory in r²SCAN, at Γ in one to three of its cells.", "known_error": "In our tests, mostly on vacancies, H and main-group guests in oxides and nitrides, a site's thermodynamic level in HSE06 moved by 0.05 eV in VASP at the same structures (root mean square), by 0.2 in a cell four times as large, and by 0.2 with 60% more starts, which moved a mean of six sites by 0.1. Most hardly moved, and a few by 1 eV or more. Those starts moved HSE06's vertical levels by 0.4 eV, and formation energies in both HSE06 and r²SCAN by 0.2, apart from two sites in Si₃N₄. Where we compared them, HSE06's gaps of such cells lay from about 1.5 eV under measured ones (SiO₂ and AlN) to about 1 over (Nb₂O₅), so whether a level near an edge is in a real film's gap isn't settled.", "check_against_measurements": "We found no measured level of an identified defect in an amorphous nitride. In HSE06, eleven vertical levels in amorphous oxides were 0.9 eV from measured absorption, photoemission and detrapping energies (root mean square), which misses our bar of 0.6, though an absorption also has the attraction that these leave out. The error in a change was 1.2 eV, against 2.1 for predicting none. HSE06's thermodynamic levels in two silicate glasses failed against redox potentials in melts: under 80% of pairs were in order, and changes were worse than predicting none. A melt compensates each charge and these cells don't, and the errors follow the defect's charge, by about 1 eV for each unit.", "warnings": ["Some of these results are doubtful; see the notes after them."], "definitions": "A level is the Fermi level at which two relaxed charges are equal in energy, whatever barrier lies between them. A vertical level keeps the atoms of its first charge, and has no attraction between electron and hole. Each method's edges are its own highest filled and lowest empty levels of the same cell with nothing added. They can be tail states, and they and the film's own traps can lie on the miscoordinated atoms that a fast quench leaves. U is the level at which a charge gains an electron less that at which it loses one. It is given only at sites where every carrier is on or beside the defect, so its mean needn't be the difference of the mean levels. A carrier counts as spread if under about half of it lies in a sphere of 15 atoms' volume. So small a cell can't hold a shallow, hydrogen-like state. A state with no unpaired electron is spin-restricted. Each method has its own state of each charge, which is the lowest that it found, except that one with a spread carrier has to be 0.7 eV lower to count, and one with a carrier trapped elsewhere 0.5 eV. Charges that weren't tried can be lower, as the film itself can trap further carriers. A bond is any contact within 0.45 Å of the covalent radii's sum that no third atom bridges at over 80°. Formation energies have the Fermi level at the method's own valence edge, and exchange atoms with F₂ molecules and N₂ molecules. They leave out what the glass itself gained, where undoing the defect shows a gain.", "charges_tried": ["+2", "+1", "0", "−1"], "sites": 6, "levels": [{"charges": "+2/+1", "above_valence_edge_in_hse06_ev": {"mean": 2.09, "standard_deviation": 0.73, "sites": 6}, "below_conduction_edge_in_hse06_ev": {"mean": 3.36, "standard_deviation": 0.69, "sites": 6}, "above_valence_edge_by_site_in_hse06_ev": [1.65, 2.94, 1.19, 2.72, 1.5, 2.56], "above_valence_edge_where_all_carriers_are_on_or_beside_the_defect_in_hse06_ev": {"mean": 1.96, "standard_deviation": 1.08, "sites": 2}, "above_valence_edge_in_r2scan_ev": {"mean": 1.36, "standard_deviation": 0.72, "sites": 6}, "notes_on_hse06": ["At 4 of the 6 sites a carrier lies mainly on the film's atoms beyond the defect's first neighbours at charge +1, in a trap that the film has anyway or that the defect made.", "At 2 of the 6 sites the spin changes on the atoms beside the F, and hardly on the F itself."]}, {"charges": "+1/0", "above_valence_edge_in_hse06_ev": {"mean": 0.96, "standard_deviation": 0.56, "sites": 6}, "below_conduction_edge_in_hse06_ev": {"mean": 4.5, "standard_deviation": 0.46, "sites": 6}, "above_valence_edge_by_site_in_hse06_ev": [0.87, 0.68, 0.11, 1.67, 0.91, 1.5], "above_valence_edge_where_all_carriers_are_on_or_beside_the_defect_in_hse06_ev": {"mean": 0.89, "standard_deviation": 1.1, "sites": 2}, "above_valence_edge_in_r2scan_ev": {"mean": 0.37, "standard_deviation": 0.57, "sites": 6}, "notes_on_hse06": ["At 4 of the 6 sites a carrier lies mainly on the film's atoms beyond the defect's first neighbours at charge +1, in a trap that the film has anyway or that the defect made.", "At 2 of the 6 sites the spin changes on the atoms beside the F, and hardly on the F itself."]}, {"charges": "0/−1", "above_valence_edge_in_hse06_ev": {"mean": 4.57, "standard_deviation": 0.95, "sites": 6}, "below_conduction_edge_in_hse06_ev": {"mean": 0.88, "standard_deviation": 0.66, "sites": 6}, "above_valence_edge_by_site_in_hse06_ev": [6.12, 4.84, 3.39, 4.82, 3.84, 4.42], "above_valence_edge_where_all_carriers_are_on_or_beside_the_defect_in_hse06_ev": {"mean": 4.93, "standard_deviation": 1.14, "sites": 3}, "above_valence_edge_in_r2scan_ev": {"mean": 3.79, "standard_deviation": 0.96, "sites": 6}, "notes_on_hse06": ["At 3 of the 6 sites the spin changes on the atoms beside the F, and hardly on the F itself.", "At 3 of the 6 sites a carrier lies mainly on the film's atoms beyond the defect's first neighbours at charge −1, in a trap that the film has anyway or that the defect made.", "At 1 of the 6 sites it lies above the conduction edge, so charge −1 is at best metastable."]}, {"charges": "+2/0", "above_valence_edge_in_hse06_ev": {"mean": 1.53, "standard_deviation": 0.59, "sites": 6}, "below_conduction_edge_in_hse06_ev": {"mean": 3.93, "standard_deviation": 0.51, "sites": 6}, "above_valence_edge_by_site_in_hse06_ev": [1.26, 1.81, 0.65, 2.19, 1.2, 2.03], "above_valence_edge_in_r2scan_ev": {"mean": 0.87, "standard_deviation": 0.59, "sites": 6}}], "vertical_levels": [{"from_charge": "+1", "to_charge": "+2", "above_valence_edge_in_hse06_ev": {"mean": -0.22, "standard_deviation": 0.64, "sites": 2}, "below_conduction_edge_in_hse06_ev": {"mean": 5.56, "standard_deviation": 0.25, "sites": 2}, "above_valence_edge_by_site_in_hse06_ev": [null, null, -0.68, 0.23, null, null], "notes_on_hse06": ["At 4 of the 6 sites there is no value, as a carrier lay away from the defect, the orbital nearest the gap wasn't the defect's, the changed state wasn't found on it, or a calculation failed. The mean leaves such sites out.", "At 1 of the 6 sites it lies within the valence band."]}, {"from_charge": "+1", "to_charge": "0", "above_valence_edge_in_hse06_ev": {"mean": 4.12, "standard_deviation": 0.38, "sites": 2}, "below_conduction_edge_in_hse06_ev": {"mean": 1.22, "standard_deviation": 0.01, "sites": 2}, "above_valence_edge_by_site_in_hse06_ev": [null, null, 3.85, 4.39, null, null], "notes_on_hse06": ["At 4 of the 6 sites there is no value, as a carrier lay away from the defect, the orbital nearest the gap wasn't the defect's, the changed state wasn't found on it, or a calculation failed. The mean leaves such sites out."]}, {"from_charge": "0", "to_charge": "−1", "above_valence_edge_in_hse06_ev": {"mean": 6.22, "sites": 1}, "below_conduction_edge_in_hse06_ev": {"mean": -0.61, "sites": 1}, "above_valence_edge_by_site_in_hse06_ev": [null, null, null, 6.22, null, null], "notes_on_hse06": ["At 5 of the 6 sites there is no value, as a carrier lay away from the defect, the orbital nearest the gap wasn't the defect's, the changed state wasn't found on it, or a calculation failed. The mean leaves such sites out.", "At 1 of the 6 sites it lies within the conduction band."]}, {"from_charge": "−1", "to_charge": "0", "above_valence_edge_in_hse06_ev": {"mean": 2.46, "standard_deviation": 1.61, "sites": 3}, "below_conduction_edge_in_hse06_ev": {"mean": 3.09, "standard_deviation": 1.19, "sites": 3}, "above_valence_edge_by_site_in_hse06_ev": [3.6, null, null, 3.15, 0.62, null], "notes_on_hse06": ["At 3 of the 6 sites there is no value, as a carrier lay away from the defect, the orbital nearest the gap wasn't the defect's, the changed state wasn't found on it, or a calculation failed. The mean leaves such sites out."]}], "u_by_charge_in_hse06_ev": {"+1": {"mean": -1.07, "standard_deviation": 0.02, "sites": 2}, "0": {"mean": 3.16, "sites": 1}}, "states_in_hse06": [{"charge": "+2", "sites_where_it_is_the_lowest_of_the_charges_tried_somewhere_in_the_gap": 6, "sites_by_unpaired_electrons": {"0": 6}, "bonds_of_the_added_F": {"Si": {"mean_number": 1.8, "mean_length_angstrom": 1.76}}, "formation_energy_in_hse06_ev": {"mean": -3.47, "standard_deviation": 1.59, "sites": 6}, "formation_energy_in_r2scan_ev": {"mean": -2.14, "standard_deviation": 1.59, "sites": 6}}, {"charge": "+1", "sites_by_where_its_carriers_lie": {"some trapped elsewhere in the film": 4, "on or beside the defect": 2}, "sites_where_it_is_the_lowest_of_the_charges_tried_somewhere_in_the_gap": 0, "sites_by_unpaired_electrons": {"1": 6}, "sites_by_element_with_most_spin": {"Si": 6}, "the_guests_spin_and_bonds_are_of": "the 2 of these sites with no carrier elsewhere", "spin_on_the_added_F_where_the_state_has_unpaired_electrons": {"mean": 0.1, "standard_deviation": 0.01, "sites": 2}, "bonds_of_the_added_F": {"Si": {"mean_number": 1.5, "mean_length_angstrom": 1.71}}, "formation_energy_in_hse06_ev": {"mean": -1.38, "standard_deviation": 1.13, "sites": 6}, "formation_energy_in_r2scan_ev": {"mean": -0.78, "standard_deviation": 1.12, "sites": 6}}, {"charge": "0", "sites_by_where_its_carriers_lie": {"on or beside the defect": 6}, "sites_where_it_is_the_lowest_of_the_charges_tried_somewhere_in_the_gap": 6, "sites_by_unpaired_electrons": {"0": 6}, "bonds_of_the_added_F": {"Si": {"mean_number": 1.0, "mean_length_angstrom": 1.59}}, "formation_energy_in_hse06_ev": {"mean": -0.42, "standard_deviation": 0.69, "sites": 6}, "formation_energy_in_r2scan_ev": {"mean": -0.41, "standard_deviation": 0.7, "sites": 6}}, {"charge": "−1", "sites_by_where_its_carriers_lie": {"on or beside the defect": 3, "some trapped elsewhere in the film": 3}, "sites_where_it_is_the_lowest_of_the_charges_tried_somewhere_in_the_gap": 5, "sites_by_unpaired_electrons": {"1": 6}, "sites_by_element_with_most_spin": {"Si": 6}, "the_guests_spin_and_bonds_are_of": "the 3 of these sites with no carrier elsewhere", "spin_on_the_added_F_where_the_state_has_unpaired_electrons": {"mean": 0.04, "standard_deviation": 0.04, "sites": 3}, "bonds_of_the_added_F": {"Si": {"mean_number": 1.0, "mean_length_angstrom": 1.62}}, "formation_energy_in_hse06_ev": {"mean": 4.15, "standard_deviation": 0.76, "sites": 6}, "formation_energy_in_r2scan_ev": {"mean": 3.38, "standard_deviation": 0.77, "sites": 6}}], "film": {"cells": 6, "atoms_in_a_cell": {"N": 20, "O": 50, "Si": 40}, "atoms_of_all_its_cells_by_number_of_bonds_in_r2scan": {"N": {"2": 3, "3": 117}, "O": {"2": 298, "3": 2}, "Si": {"3": 1, "4": 239}}, "density_in_r2scan_rvv10_g_per_cm3": 2.5, "static_dielectric_constant_in_r2scan": 4.69, "electronic_dielectric_constant_in_r2scan": 2.55, "gap_in_hse06_ev": 5.45, "gap_in_r2scan_ev": 4.48, "cells_found_to_trap_one_hole_stably_with_nothing_added_in_hse06": "6 of 6", "level_of_that_hole_above_valence_edge_in_hse06_ev": {"mean": 0.21, "standard_deviation": 0.18, "sites": 6}, "cells_found_to_trap_one_electron_stably_with_nothing_added_in_hse06": "6 of 6", "level_of_that_electron_above_valence_edge_in_hse06_ev": {"mean": 4.62, "standard_deviation": 0.86, "sites": 6}}, "notes_on_the_results": {"warnings": ["HSE06 often shares a hole between two O in silica, as at five of our six sites of Al there, where spin resonance finds it on one.", "In Si₃N₄, in both HSE06 and r²SCAN, a longer search lowered a few sites of defects in place of N by 2 eV or more, as the network rebonded about them, so these formation energies are the least settled."]}, "run_times": ["a batch of r²SCAN relaxations in our DFT code, 122 runs (110 atoms): 12 to 1,183 s each on 16 vCPUs (AMD EPYC, Intel Xeon).", "a batch of r²SCAN single points in our DFT code, 6 runs (110 atoms): 8 to 16 s each on 16 vCPUs (AMD EPYC).", "a batch of HSE06 relaxations in our DFT code, 39 runs (2 to 110 atoms): 12 to 1,061 s each on 16 vCPUs (AMD EPYC, Intel Xeon).", "a batch of HSE06 single points in our DFT code, 10 runs (110 atoms): 26 to 447 s each on 16 vCPUs (AMD EPYC)."]}